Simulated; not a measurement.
{"formula": "Cs3NiCl5", "space_group": "P-1", "property": "magnetic ordering temperature, exchange couplings and magnons", "method": {"name": "r²SCAN+U+rVV10 (U = 2.4 eV on Ni) fit to collinear orders' energies, with a classical Monte Carlo", "program": "The DFT code and UppASD 6.0.2", "known_error": "On oxides and fluorides with a U it was mostly too low, and came within a quarter of the measured ordering temperature for 7 of 9 in our first test but only 1 of 11 in a second, where it gave 0.1 to 2 times the measured one, and it was far too high for a ferromagnetic iodide."}, "notes": ["These values belong to the calculated collinear order, which may well not be the real one, and another order would have others.", "The couplings are from the energies of collinear orders, with the relaxed crystal held. 14 runs were made, in cells of up to 72 atoms. The k-meshes have 6 to 12 points.", "The Curie–Weiss temperature is much rougher than an ordering temperature, and can have the wrong sign where couplings compete.", "With the same couplings, quantum spins S would have mean-field and Curie–Weiss temperatures (S + 1)/S times as large as these classical ones.", "With a U the couplings and magnons may still be too strong. Classical spins order too low, which can hide that in the temperature.", "The remaining notes are on the crystal's structure and ground state.", "In our tests on five chlorides and bromides, the gap in r²SCAN with a U was up to 1.5 eV too narrow.", "r²SCAN+U+rVV10 can choose the wrong magnetic order, or give one to a crystal that really has none."], "caution": "Some of these results are doubtful; see the notes after them.", "structure": {"cell": {"a": 9.071, "b": 9.077, "c": 9.595, "alpha": 62.69, "beta": 61.83, "gamma": 89.97}, "sites": [["Cs", "2i", 0.1542, 0.6522, 0.017], ["Cs", "2i", 0.2446, 0.2502, 0.5], ["Cs", "2i", 0.3294, 0.1531, 0.0155], ["Ni", "2i", 0.276, 0.7513, 0.4997], ["Cl", "1a", 0, 0, 0], ["Cl", "1e", 0.5, 0.5, 0], ["Cl", "2i", 0.0347, 0.8028, 0.6763], ["Cl", "2i", 0.2106, 0.6974, 0.3246], ["Cl", "2i", 0.2982, 0.5039, 0.6948], ["Cl", "2i", 0.4943, 0.9977, 0.3042]], "relaxed_in": "r²SCAN+U+rVV10 (U = 2.4 eV on Ni)", "starting_structure": "a measured one from the Crystallography Open Database"}, "values": {"neel_temperature_K": null}, "ground_state": {"method": "r²SCAN+U+rVV10", "program": "dft", "energy_above_hull_meV_per_atom": 49, "magnetic_order": "antiferromagnetic", "kind_of_order_is_decided_in_this_method": false}, "notes_on_the_results": {"notes": ["The fit is too poor for any of the figures below to be given as a value. Such a misfit comes from couplings of more than two spins, from orbitals that are filled differently in different orders, or from longer couplings than could be fitted.", "They are fitted to E = −Σ J e·e over pairs of unit vectors, so a positive J favours parallel spins. There are 7 couplings, out to 9.1 Å, which take in those of longer bonds. Of the couplings, 6 are too small to tell from none, and taken as none. The fit misses the energies by 0.01 meV per spin, where those energies span 0.05 meV per spin. The spins are Ni 2.0 μB, by the orders' net moments.", "The chief couplings in meV, each with the first atom's number of such neighbours and how their spins lie: Ni–Ni −0.02 (1 at 6.11 Å, opposed).", "All of one atom's couplings add up to: Ni +0.02 meV. In such a sum each counts as positive where it favours this order. In the model, parallel spins lie 0.02 meV per spin above this order, with the structure held.", "In the model this order is stable against every small turn, so no spiral, canting or other order lies lower.", "In a classical Monte Carlo (UppASD) it is disordered even at a twenty-fifth of the 0.06 K of mean field, so no ordering temperature or magnons are given. Its couplings of over a twentieth of the strongest join the spins only into small groups. The Curie–Weiss temperature is −0.06 K.", "The remaining notes are on the crystal's structure and ground state.", "The crystal's structure is within 0.1 Å of space group C2/c.", "The crystal's relaxation began in space group I4/mcm with 18 atoms in the primitive cell, and didn't keep that symmetry.", "The magnetic order is undecided, since the lowest states are too close to rank with confidence.", "The gap depends on the order: in r²SCAN+U+rVV10 and on the same k-points, another state, with a net moment of 2.0 μB per formula unit, has a gap that is 0.07 eV narrower."]}, "run_times": {"this_property": ["r²SCAN+U+rVV10 single point, 14 runs (spin-polarised): from 22 s (36 atoms, 12 k-points) to 65 s (72 atoms, 8 k-points) on 16 vCPUs (AMD EPYC), summing to 9.8 min.", "UppASD, classical Heisenberg Monte Carlo temperature scan with the model's ground state and spin waves (4 spins and 2 couplings per cell, supercells of some thousands of spins): 8 s on 16 vCPUs (AMD EPYC).", "Together these used 2.7 vCPU-hours."]}}